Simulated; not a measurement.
{"formula": "NbZn3Al3", "space_group": "R-3m", "property": "optical response and colour of a metal", "method": {"name": "r²SCAN", "program": "dft", "known_error": "In our tests on 21 metals, its reflectance near 633 nm missed the measured one by 4 percentage points in the median, but by 19 to 28 in copper, TiN and AuAl₂, and in an earlier test by 38 in VN."}, "notes": ["The spectrum is that of independent particles, without local fields or spin–orbit coupling. The free electrons' damping isn't calculated, but taken as 0.1 eV. The transitions between bands are smeared by 0.1 eV, and their lifetimes, which would smooth peaks and dips, are left out.", "A reflectance is a flat surface's at normal incidence, and the colour is that of its mirror reflection in daylight. They and ε are means over polarisations. The film is free-standing and has that mean ε, and the sunlight is AM1.5G. The sphere is far smaller than the wavelength, and a value for a range is a mean over photon energy. The dip is the lowest clear local minimum from 390 to 750 nm, and its place is only rough.", "The lowest plasmon is taken as the first energy at which ε₁ rises through zero with an ε₂ under 2, or under 5 if that zero is sharp. The strongest peak of energy loss can lie far higher. Over 8 eV ε₁ often grazes zero, so the plasmon can be many eV wide, and another zero could have counted. Its energy hasn't been tested against measurement."], "values": {"unscreened_plasma_energy_of_free_electrons_eV": 5.37, "least_unscreened_plasma_energy_over_polarisations_eV": 4.61, "polarisation_of_plasmon_and_onset": "across c", "lowest_plasmon_eV": 15.41, "interband_onset_eV": null, "reflectance_percent": {"450 nm": 45, "550 nm": 41, "633 nm": 40, "650 nm": 39}, "permittivity_at_633_nm": {"ε1": 6.5, "ε2": 12}, "dip_in_reflectance": {"wavelength_nm": 670, "reflectance_percent": 39}, "interband_ε2": {"0.5 eV": 35, "0.75 eV": 34, "1 eV": 19, "1.25 eV": 9.9, "1.5 eV": 8.5, "2 eV": 12, "3 eV": 18, "5 eV": 12}, "colour_CIELAB": {"L*": 70, "a*": 0, "b*": -4, "C*": 4}, "sunlight_absorbed_by_an_opaque_piece_percent": 46, "daylight_through_a_10_nm_film_percent": 31, "width_of_hyperbolic_range_eV": 0.0, "absorption_of_a_small_sphere_in_water_um2_per_um3": {"400 to 700 nm": 12, "700 to 1350 nm": 9.3}, "mean_interband_ε2_from_800_to_2500_nm": 21}, "structure": {"cell": {"a": 5.465, "c": 13.712}, "sites": [["Nb", "3a", 0, 0, 0], ["Zn", "9d", 0.5, 0, 0.5], ["Al", "9e", 0.5, 0, 0]], "relaxed_in": "r²SCAN", "starting_structure": "a guess, made by putting other elements into another crystal's structure, and relaxing or resizing it with learned potentials"}, "ground_state": {"method": "r²SCAN", "program": "dft", "energy_above_hull_meV_per_atom": 74, "magnetic_order": "none"}, "notes_on_the_results": {"notes": ["The free electrons' plasma energy is 5.37 eV (5.7 across c and 4.6 along c). The plasmon is given for light polarised across c, where the crystal conducts best. That polarisation's ε₁ first rises through zero at 1.67 eV, but with an ε₂ of 9.6 that is too damped to count as a plasmon. The lowest zero that is sharp, or has little loss, is the plasmon at 15.41 eV.", "Up to 8 eV, the mean ε₂ of the transitions between bands has local peaks of 39 at 0.6 eV and 21 at 3.7 eV. For light polarised across c, the ε₂ of the transitions between bands is already over 1 at 0.3 eV, the lowest energy that is looked at, so no onset is given. A clear window, in which it stays under 1 just above the plasmon, is looked for only where the plasmon lies under 5 eV.", "At 633 nm, depending on the polarisation, it reflects 38% across c and 44% along c, a contrast of 6 points.", "Between 0.5 and 5 eV, a small sphere of it in water absorbs with its most prominent peak at 1.51 eV, where its cross-section for each volume is 15 μm² per μm³ and ε is −3.8 + 9.0i for the polarisation that absorbs most. By 5 eV that cross-section has risen further, to 43. The sphere's plasmon needs ε₁ near −3.5 and a small ε₂.", "From 1.31 eV to 1.66 eV, ε₁ is negative for one polarisation and positive for another, and that is the widest of several such stretches. But to count as hyperbolic it has to be larger in size than ε₂ in both, and no such range is 0.05 eV wide. Within that stretch it comes nearest at 1.48 eV, where ε is −4.8 + 8.9i across c and 5.4 + 10i along c."]}, "run_times": {"this_property": ["r²SCAN single point with independent-particle optics (7 atoms, 8×8×8 k-mesh, 73 bands, k·p interpolation between the k-points): 37 s on 4 vCPUs (AMD EPYC)."]}}